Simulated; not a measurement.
{"formula": "TaV2Sb", "space_group": "Ama2", "property": "altermagnetism and spin splitting", "method": {"name": "r²SCAN", "program": "The DFT code and BoltzTraP2 26.3.1", "known_error": "Its classing of a given order agreed with a second analysis for all 137 antiferromagnets in our tests, and r²SCAN overstated the largest splitting by 40% in the one metal that we set against photoemission (Yang et al., arXiv:2405.12575)."}, "caution": "The crystal's structure or ground state is in some doubt; see the notes after the results.", "structure": {"cell": {"a": 5.017, "b": 7.118, "c": 7.189}, "sites": [["Ta", "4b", 0.25, 0.1227, 0], ["V", "4a", 0, 0, 0.3627], ["V", "4b", 0.25, 0.3694, 0.2542], ["Sb", "4b", 0.25, 0.2354, 0.6214]], "relaxed_in": "r²SCAN", "starting_structure": "a calculated one from the Open Quantum Materials Database"}, "values": {"is_altermagnet": true, "largest_spin_moment_within_a_sphere_μB": 0.35, "wave_type": "d", "mean_splitting_in_the_top_1_eV_of_filled_states_eV": 0.016, "mean_splitting_in_the_bottom_1_eV_of_empty_states_eV": 0.016, "largest_splitting_in_those_filled_states_eV": 0.104, "largest_spin_polarisation_of_a_current_percent": null, "is_clearly_below_other_sorts_of_order": false, "best_other_order_less_best_altermagnet_meV_per_magnetic_atom": 0.5}, "ground_state": {"method": "r²SCAN", "program": "dft", "energy_above_hull_meV_per_atom": 35, "magnetic_order": "antiferromagnetic", "kind_of_order_is_decided_in_this_method": false}, "notes_on_the_results": {"notes": ["In the calculated order, spins are opposed in all of the V1–V1 pairs at 2.51 Å. An element's sites are numbered as they come in the structure. The real crystal's pattern can be another.", "It is an altermagnet, of d-wave type. No translation or inversion takes one spin's atoms to the other's, but a mirror does. So the two spins' bands are split, with a sign that changes across two surfaces through Γ. Of the orders that were searched, the best that isn't an altermagnet lies within 4 meV per magnetic atom of it, which is too close to rank. An order that alternates from cell to cell is no altermagnet. For each of the 5 distinct ways to double the cell, the one that is most like this order was also run, with no atom moved from this order's own relaxed structure. The lowest of those, which alternates across the (011) planes, lies within 4 meV per magnetic atom of it, which is too close to rank. Its moments died away in that run. The energy that is given for the best other order counts the lowest of the doubled cells too.", "The splittings leave out spin–orbit coupling, and are between each band and the same band of the other spin at its k-point. A mean splitting is over a mesh of 1,009 k-points that is skewed to keep off the planes where symmetry allows no splitting. The largest splitting found in the top 1 eV of the filled states is 0.10 eV, between −0.41 and −0.31 eV from the Fermi level, at a point near k = (0.28, 0.33, 0). Bands are paired in order of energy, which understates a splitting where they cross. By BoltzTraP2, at 300 K and with one relaxation time for both spins, a current is polarised by 3% at most, which is less than the k-mesh resolves. Here k is in the reciprocal axes of the conventional cell.", "The remaining notes are on the crystal's structure and ground state.", "The magnetic order is undecided, since the lowest states are too close to rank with confidence. DFT often gives a metal weak moments that the real one lacks, so this one's may not be real."]}, "run_times": {"this_property": ["r²SCAN single point with band energies (8 atoms, 700 k-points, bands at 504 k-points, spin-polarised): 57 s on 16 vCPUs (AMD EPYC).", "BoltzTraP2, band interpolation and Boltzmann transport for one spin (8 atoms, 9 bands, 410 irreducible k-points): 4 s on 16 vCPUs (AMD EPYC).", "r²SCAN single point (8 atoms, 288 k-points, spin-polarised): 52 s on 4 vCPUs (AMD EPYC).", "r²SCAN single point, 10 runs (16 atoms, 144 k-points, spin-polarised): 31 to 75 s each on 16 vCPUs (AMD EPYC), summing to 7.3 min.", "Together these used 2.3 vCPU-hours."]}}